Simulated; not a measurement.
{"formula": "NaCu4As2", "space_group": "R-3m", "property": "optical response and colour of a metal", "method": {"name": "r²SCAN", "program": "dft", "known_error": "In our tests on 21 metals, its reflectance near 633 nm missed the measured one by 4 percentage points in the median, but by 19 to 28 in copper, TiN and AuAl₂, and in an earlier test by 38 in VN."}, "notes": ["The spectrum is that of independent particles, without local fields or spin–orbit coupling. The free electrons' damping isn't calculated, but taken as 0.1 eV. The transitions between bands are smeared by 0.1 eV, and their lifetimes, which would smooth peaks and dips, are left out.", "A reflectance is a flat surface's at normal incidence, and the colour is that of its mirror reflection in daylight. They and ε are means over polarisations. The film is free-standing and has that mean ε, and the sunlight is AM1.5G. The sphere is far smaller than the wavelength, and a value for a range is a mean over photon energy.", "r²SCAN puts the filled d bands of Cu too high, so any transitions from them begin too low, in a true metal by some tenths of an eV.", "The lowest plasmon is taken as the first energy at which ε₁ rises through zero with an ε₂ under 2, or under 5 if that zero is sharp. The strongest peak of energy loss can lie far higher."], "values": {"unscreened_plasma_energy_of_free_electrons_eV": 4.18, "least_unscreened_plasma_energy_over_polarisations_eV": 0.65, "polarisation_of_plasmon_and_onset": "across c", "lowest_plasmon_eV": 1.47, "interband_onset_eV": null, "width_of_clear_window_above_plasmon_eV": 0.0, "reflectance_percent": {"450 nm": 42, "550 nm": 43, "633 nm": 37, "650 nm": 38}, "permittivity_at_633_nm": {"ε1": 8.9, "ε2": 8.5}, "interband_ε2": {"0.5 eV": 16, "0.75 eV": 13, "1 eV": 6.4, "1.25 eV": 3.5, "1.5 eV": 2.2, "2 eV": 8.5, "3 eV": 13, "5 eV": 7.2}, "colour_CIELAB": {"L*": 71, "a*": -4, "b*": -1, "C*": 4}, "sunlight_absorbed_by_an_opaque_piece_percent": 54, "daylight_through_a_10_nm_film_percent": 34, "width_of_hyperbolic_range_eV": 1.05, "absorption_of_a_small_sphere_in_water_um2_per_um3": {"400 to 700 nm": 13, "700 to 1350 nm": 8.9}, "mean_interband_ε2_from_800_to_2500_nm": 7.6}, "structure": {"cell": {"a": 4.063, "c": 23.777}, "sites": [["Na", "3a", 0, 0, 0], ["Cu", "6c", 0, 0, 0.1443], ["Cu", "6c", 0, 0, 0.4417], ["As", "6c", 0, 0, 0.2484]], "relaxed_in": "r²SCAN", "starting_structure": "a calculated one from the Open Quantum Materials Database"}, "ground_state": {"method": "r²SCAN", "program": "dft", "energy_above_hull_meV_per_atom": 2, "magnetic_order": "none"}, "notes_on_the_results": {"notes": ["The free electrons' plasma energy is 4.18 eV (5.1 across c and 0.7 along c). The plasmon is given for light polarised across c, where the crystal conducts best. With the transitions between bands, the lowest plasmon lies at 1.47 eV, where that polarisation's ε₁ rises through zero and ε₂, with the free electrons' part, is 3.5. With such a loss a zero counts only if its width is under a fifth of its energy, and this one's width is 0.17 eV, which depends on the assumed damping. By axis, the lowest plasmons are: 1.47 eV across c and none under 8 eV (a zero at 0.11 eV is too damped) along c.", "Up to 8 eV, the mean ε₂ of the transitions between bands has a local peak of 14 at 2.3 eV. For light polarised across c, the ε₂ of the transitions between bands is already over 1 at 0.3 eV, the lowest energy that is looked at, so no onset is given. It is over 1 at the plasmon, so no clear window, in which it would stay under 1, opens there.", "Between 0.5 and 5 eV, a small sphere of it in water absorbs with its most prominent peak at 1.39 eV, where its cross-section for each volume is 24 μm² per μm³ and ε is −3.1 + 4.1i for the polarisation that absorbs most. By 5 eV that cross-section has risen further, to 60. The sphere's plasmon needs ε₁ near −3.5 and a small ε₂.", "From 0.3 eV, the lowest energy that is looked at, to 1.35 eV the crystal is hyperbolic: ε₁ is negative for one polarisation and positive for another, and in both larger in size than ε₂. The loss matters least at 0.52 eV, where ε is −82 + 38i across c and 14 + 5.6i along c. Its upper end is set by the negative ε₁, and just beyond it ε is −4.2 + 4.3i across c."]}, "run_times": {"this_property": ["r²SCAN single point with independent-particle optics (7 atoms, 578 k-points, 35 empty bands): 30 min on 4 vCPUs (AMD EPYC)."]}}